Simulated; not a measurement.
{"formula": "Nb2NiPd", "space_group": "P4/mmm", "property": "orbital make-up of the electronic states", "method": {"name": "r²SCAN, with Löwdin's projections of the states", "program": "our DFT code", "known_error": "In our tests on 61 crystals, our DFT code and VASP agreed within 0.05 eV on a centre and 1 point on a share nine times in ten, but another choice of orbitals often changes a share by 10 to 60% of itself, and typically moves a centre by 0.1 eV, or by 0.3 for an early metal's d and 0.7 for a metal's p."}, "notes": ["Our DFT code projects the states on free atoms' orbitals, made orthogonal by Löwdin's method, and our own script averages over energy, so counts and shares are approximate.", "A shell's centre is the mean energy of the middle 80% of its filled states, over all its element's atoms, and its marks are the means around their 10% and 90% points. Its count includes its share of the bonds, so a formally empty shell has one too.", "Energies are from the Fermi level, and states are counted down to −12 eV, or −17 for Nb 4d. A shell may have gaps between its marks, so its centre is a mean and needn't be a level. Weight in a distant band can pull a mark far out, and the centre too.", "Densities of states are of both spins, and are converged to about 5%, except beside narrow peaks and in dips. Those at the Fermi level are averaged over about 0.1 eV, so beside a steep edge they take in its tail.", "The rest of the states lies in shells that aren't named, such as most elements' outer s, or in no orbital, as between the atoms. Most metals' empty p shells aren't projected on, so their neighbours' counts and shares take in part of that weight."], "values": {"filled_shells": {"Nb 4d": {"electrons_per_atom": 4.3, "centre_eV": -2.3, "lower_mark_eV": -4.8, "upper_mark_eV": -0.4}, "Ni 3d": {"electrons_per_atom": 8.8, "centre_eV": -1.89, "lower_mark_eV": -3.4, "upper_mark_eV": -0.9}, "Pd 4d": {"electrons_per_atom": 9.1, "centre_eV": -4.0, "lower_mark_eV": -5.0, "upper_mark_eV": -1.8}}, "states_at_the_fermi_level_per_eV_per_atom": 0.81, "mean_states_per_eV_per_atom_in_ranges_from_the_fermi_level": {"−1.5 to 0 eV": 1.17, "−0.3 to 0 eV": 0.91, "0 to 0.3 eV": 0.69, "0 to 1.5 eV": 0.8}, "shares_at_the_fermi_level_percent": {"Nb 4d": 59, "Ni 3d": 21, "Pd 4d": 11, "the rest": 9}, "states_at_the_fermi_level_per_eV_per_atom_of_its_element": {"Nb 4d": 0.96, "Ni 3d": 0.67, "Pd 4d": 0.36}}, "structure": {"cell": {"a": 3.886, "c": 4}, "sites": [["Nb", "2e", 0, 0.5, 0.5], ["Ni", "1a", 0, 0, 0], ["Pd", "1c", 0.5, 0.5, 0]], "relaxed_in": "r²SCAN", "starting_structure": "a calculated one from the Alexandria database"}, "ground_state": {"method": "r²SCAN", "program": "our DFT code", "energy_above_hull_meV_per_atom": 88, "magnetic_order": "none"}, "notes_on_the_results": {"notes": ["Within 1.5 eV of the Fermi level the density of states, per eV and atom and averaged over about 0.1 eV, is highest (2.00) at the lower end of that range. Within 1.5 eV of the Fermi level it is lowest (0.58) at +0.45 eV."]}, "run_times": {"this_property": ["Our DFT code, r²SCAN single point with density of states (4 atoms, 9×9×9 k-mesh, 4,624-point k-mesh for the density of states): 34 s on 4 vCPUs (Intel Xeon)."]}}